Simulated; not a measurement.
{"step": "H in the O vacancy + H on a nearby anion → the vacancy + H₂, in a cell of charge +2", "site": "a vacancy of O", "place": "1.2 Å into the amorphous Al₂O₃ from interface 1, amorphous InGa₃Zn₂O₈ under amorphous Al₂O₃", "stack": "amorphous Al₂O₃ on amorphous InGa₃Zn₂O₈", "series": ["the reactions of one O vacancy (at O101, a vacancy of O) in a stack of amorphous Al₂O₃ on amorphous InGa₃Zn₂O₈, by the reagent", "the step H in the O vacancy + H on a nearby anion → the vacancy + H₂, in a cell of charge +2, at the O vacancy of amorphous Al₂O₃ in a stack of amorphous Al₂O₃ on amorphous InGa₃Zn₂O₈, by its depth at interface 1, amorphous InGa₃Zn₂O₈ under amorphous Al₂O₃", "H in the O vacancy + H on a nearby anion → the vacancy + H₂, in a cell of charge +2, at the vacancy that O101 leaves in a stack of amorphous Al₂O₃ on amorphous InGa₃Zn₂O₈, and in stacks made from the same glass, by the channel's share of In among In and Ga"], "model": "The clean cell has 270 atoms and is 11.0 × 11.0 Å in the plane. It repeats 14 Å of amorphous InGa₃Zn₂O₈ and 11 Å of amorphous Al₂O₃, with no vacuum. The periodic stack has 14 Å of amorphous InGa₃Zn₂O₈ and 11 Å of amorphous Al₂O₃, with two abrupt interfaces and no hydrogen. Both glasses were melted and quenched together, with walls to keep their cations from mixing, on the learned potential NEP89, and then annealed on the learned potential PET-MAD, while a restraint kept the layers from polarising along the normal. This one was chosen from 8 that r²SCAN relaxed, by their energies, gaps, built-in fields and odd coordinations. It was quenched as InGaZnO₄, and Ga then replaced half of the In, evenly in depth and on the sites with fewer neighbours. r²SCAN aged it by keeping whichever of 1022 local disturbances lowered it, and relaxed its atoms and its period at a fixed area. The glass rearranged on that replacement, with atoms moving by up to 2.2 Å, so a site may have other neighbours than in the InGaZnO₄ stack. It is one model of many possible local structures.", "method": "Plane-wave PAW DFT in our DFT code, with waves that fade out about a cutoff of 510 eV and end at 561, the one k-point (¼, ¼, ¼) and 0.01 eV of Gaussian smearing. A model of springs sketched routes for this step, with its possible partners and the sides from which they meet. A learned potential followed those, and proposed 4 routes. The meta-GGA r²SCAN took a single point at each one's top, and relaxed the ends of the lowest 2, with all atoms free in a fixed lattice. It ran a climbing-image nudged elastic band of five inner images on 1 of them. That path dipped under an end, so it was run again from the dip. The screened hybrid HSE06 then relaxed that route's ends and band again. The values in the double range-separated hybrid HISS are single points on HSE06's structures. A charge's periodic images are removed by this study's own solution of Komsa and Pasquarello's model for layered dielectrics. A band edge is the bulk's in the same functional, lined up by the potential in its layer. Every functional's start, top and end were solved with a search for lower electronic states. This is one step at one site of one model, and another mechanism can be lower. The energies have no vibrations, tunnelling or temperature.", "known_errors": "Against 10 measured activation energies of H₂'s reaction with dangling bonds and of the H's loss, with zero-point terms, HSE06 was 0.35 eV off on average (16% of their size). That missed our marks, but beat predicting no change between like cases. The others' mean misses were: HISS 0.36 eV (17%), r²SCAN 0.39 eV (18%). At the Si and Ge of a channel, its barriers counted from H₂ in the gas were on average 0.33 eV too low (21%), and its energies to free an H atom 0.48 eV too high (18%). Some of the measured barriers count from H₂ dissolved in the oxide, which could move that first error by 0.1 eV (6%) either way. Those are all in Si, SiGe, SiC or SiO₂, and no other material's, passivant's or step's energy was checked. In 162 cases drawn at random, a wider search from another seed found a top over 0.1 eV lower in r²SCAN for 11, by up to 1.05 eV (65% of its barrier). In 124 cases, VASP's r²SCAN barrier on the same structures differed by 0.01 eV on average (0.9%).", "notes": ["In HSE06 and r²SCAN an atom over 5 Å away moves by over 0.4 Å between the ends, so the energies may include a change in the stack itself.", "The two paths differ in whether Al150–O236 changes, so some of the functionals' spread may come from that."], "conventions": "The reaction energy is the end's less the start's. Each is this route's own local minimum, with the reactants or the products side by side, and their lowest form can lie well under it. Atoms keep their numbers in the clean stack, but for added ones and the site's own H, which follow those, and z runs across the layers. Each near atom is given in one periodic image, so a bond may cross the cell's edge. An IAO charge is an atom's charge in our DFT code's intrinsic atomic orbitals. This thin cell's gap is wider than the bulk's, so it can hold a carrier on atoms that it would leave in a thick layer.", "bonds_in_HSE06": {"broken": ["Ga11–H271", "O97–Al187", "Al178–H271", "O199–H272"], "formed": ["Ga11–O264", "Al150–O199", "Al187–O249", "H271–H272"]}, "barrier_eV": {"HSE06": 1.69, "HISS": 1.83, "r²SCAN": 1.53}, "reverse_barrier_eV": {"HSE06": 0.57, "HISS": 0.68, "r²SCAN": 0.55}, "reaction_energy_eV": {"HSE06": 1.13, "HISS": 1.16, "r²SCAN": 0.98}, "agreement_of_the_functionals": {"spread_of_the_barrier": "0.30 eV, or 18% of HSE06's barrier", "all_give_the_reaction_energy_one_sign": true}, "paths": {"HSE06": {"distance_along_it_angstrom": [0.0, 1.11, 2.13, 3.33, 4.47, 5.92, 7.19], "uncorrected_energy_eV": [0.0, 0.41, 0.59, 1.05, 1.61, 1.11, 1.04], "lengths_angstrom": {"Ga11–O264": [2.78, 2.85, 2.87, 2.85, 2.76, 2.87, 2.09], "Ga11–H271": [1.57, 1.54, 1.53, 1.55, 1.73, 2.23, 2.31], "O97–Al187": [1.96, 1.99, 2.53, 2.54, 2.53, 2.52, 2.52], "Al150–O199": [2.63, 2.2, 1.99, 1.91, 1.93, 1.94, 1.96], "Al164–H271": [3.06, 3.13, 3.08, 3.01, 2.86, 2.83, 2.9], "Al178–H271": [1.87, 2.25, 2.51, 2.76, 2.82, 3.1, 3.44], "Al187–O249": [2.5, 2.42, 1.95, 1.94, 1.95, 1.95, 1.95], "O199–H272": [0.98, 1.36, 1.64, 2.82, 3.14, 4.14, 4.55], "O262–H272": [1.69, 1.09, 1.0, 0.99, 1.34, 2.27, 2.58], "H271–H272": [2.41, 2.38, 2.09, 1.27, 0.88, 0.75, 0.75]}}, "r²SCAN": {"distance_along_it_angstrom": [0.0, 1.09, 2.29, 3.19, 4.38, 5.89, 7.01], "uncorrected_energy_eV": [0.0, 0.38, 0.93, 1.0, 1.44, 0.98, 0.89], "lengths_angstrom": {"Ga11–O264": [2.78, 2.85, 2.85, 2.84, 2.75, 2.78, 2.09], "Ga11–H271": [1.56, 1.53, 1.53, 1.55, 1.72, 2.28, 2.3], "O97–Al187": [1.96, 1.99, 2.0, 2.57, 2.55, 2.53, 2.54], "Al150–O199": [2.57, 2.16, 1.91, 1.88, 1.89, 1.9, 1.91], "Al150–O236": [1.9, 2.02, 2.61, 2.66, 2.56, 2.5, 2.47], "Al164–H271": [3.05, 3.1, 3.01, 3.0, 2.86, 2.8, 2.92], "Al178–H271": [1.89, 2.31, 2.62, 2.75, 2.81, 3.21, 3.45], "Al187–O249": [2.51, 2.41, 2.43, 1.94, 1.94, 1.95, 1.95], "O199–H272": [0.99, 1.36, 2.04, 2.75, 3.12, 4.15, 4.59], "O262–H272": [1.67, 1.1, 0.97, 1.0, 1.33, 2.29, 2.61], "H271–H272": [2.44, 2.41, 1.65, 1.25, 0.88, 0.75, 0.75]}}}, "hydrogen's_vibrations_in_r²SCAN": {"moving_atoms_with_all_others_held": ["H271", "H272"], "harmonic_modes_per_cm": {"start": [652, 768, 1013, 1225, 2050, 3135], "top": ["100i", 448, 858, 1076, 1393, 2482], "end": [382, 467, 697, 758, 812, 4193]}, "zero_point_energy_to_add_eV": {"barrier": {"H": -0.16, "D": -0.113}, "reverse_barrier": {"H": -0.065, "D": -0.046}, "reaction_energy": {"H": -0.095, "D": -0.067}}}, "rates": {"about": "Estimates as (kT/h) exp(−barrier/kT), with any zero-point term above, and with no entropy or tunnelling. They are for atoms that already lie as at that end, so the supply of a reactant isn't in them. A barrier under 0.15 eV has none, nor has a path with no top between its ends, or an end that is held or that lies over a dip. The isotope ratio is from the harmonic partition functions of the modes above. An error of 0.1 eV is a factor of 18 at 125 °C, and of 6 at 400 °C.", "forward at 125 °C": {"log10_per_second": {"HSE06": -6.4, "HISS": -8.2, "r²SCAN": -4.4}, "spread_in_decades": 3.8, "rate_over_that_with_D_for_every_moving_H": 3.9}, "forward at 400 °C": {"log10_per_second": {"HSE06": 1.7, "HISS": 0.6, "r²SCAN": 2.9}, "spread_in_decades": 2.3, "rate_over_that_with_D_for_every_moving_H": 2.3}, "reverse at 125 °C": {"log10_per_second": {"HSE06": 6.5, "HISS": 5.1, "r²SCAN": 6.8}, "spread_in_decades": 1.7, "rate_over_that_with_D_for_every_moving_H": 2.4}, "reverse at 400 °C": {"log10_per_second": {"HSE06": 9.4, "HISS": 8.5, "r²SCAN": 9.5}, "spread_in_decades": 1.0, "rate_over_that_with_D_for_every_moving_H": 2.0}}, "electrons_in_HSE06": {"gap of amorphous InGa₃Zn₂O₈, eV": 2.86, "start": {"iao_charges": {"H271": -0.2, "H272": 0.39, "Al178": 1.26, "Al164": 1.35, "Ga11": 0.97, "O262": -0.89}}, "top": {"iao_charges": {"H271": -0.15, "H272": 0.25, "Al178": 1.28, "Al164": 1.35, "Ga11": 1.06, "O262": -0.84}}, "end": {"iao_charges": {"H271": 0.03, "H272": 0.02, "Al178": 1.31, "Al164": 1.33, "Ga11": 1.11, "O262": -0.89}}}, "ends_in_HSE06": {"start": [{"atom": "H271", "bonds_angstrom": {"Ga11": 1.565, "Al178": 1.868}, "bond_angles_degrees": [120.0]}, {"atom": "H272", "bonds_angstrom": {"O199": 0.984}}, {"atom": "Al178", "bonds_angstrom": {"O264": 1.729, "O122": 1.799, "O262": 1.844, "H271": 1.868, "O115": 1.935}}, {"atom": "Al164", "bonds_angstrom": {"O137": 1.743, "O240": 1.751, "O215": 1.758, "O216": 1.798}, "bond_angles_degrees": [93.0, 100.3, 105.2, 109.8, 111.7, 135.2]}, {"atom": "Ga11", "bonds_angstrom": {"H271": 1.565, "O193": 1.827, "O216": 1.863, "O106": 1.896}, "bond_angles_degrees": [92.9, 101.7, 104.8, 107.9, 120.3, 123.3]}, {"atom": "O262", "bonds_angstrom": {"Al147": 1.764, "Al157": 1.821, "Al178": 1.844}, "bond_angles_degrees": [91.0, 94.2, 143.9]}], "end": [{"atom": "H271", "bonds_angstrom": {"H272": 0.753}}, {"atom": "H272", "bonds_angstrom": {"H271": 0.753}}, {"atom": "Al178", "bonds_angstrom": {"O122": 1.734, "O264": 1.76, "O262": 1.781, "O115": 1.82}, "bond_angles_degrees": [94.2, 103.7, 110.7, 112.6, 112.9, 120.2]}, {"atom": "Al164", "bonds_angstrom": {"O137": 1.724, "O215": 1.76, "O240": 1.768, "O216": 1.798}, "bond_angles_degrees": [94.2, 106.1, 106.3, 109.0, 111.7, 127.2]}, {"atom": "Ga11", "bonds_angstrom": {"O193": 1.802, "O106": 1.859, "O216": 1.892, "O264": 2.092}, "bond_angles_degrees": [92.8, 96.4, 103.8, 107.8, 129.6, 131.0]}, {"atom": "O262", "bonds_angstrom": {"Al147": 1.742, "Al178": 1.781, "Al157": 1.81}, "bond_angles_degrees": [90.2, 94.0, 153.6]}]}, "near_atoms_in_HSE06_angstrom": {"start": {"H272": [0.59, 0.32, 1.98], "H271": [0.44, 0.67, -0.4], "O262": [0.2, -1.02, 1.02], "Al178": [1.58, -0.79, -0.18], "Al147": [-1.5, -1.43, 1.17], "Ga11": [0.54, 1.55, -1.7], "O264": [1.21, -1.15, -1.83], "O122": [2.72, 0.4, 0.55], "O259": [-2.26, -1.57, -0.41], "O216": [-0.49, 2.92, -0.96], "Al157": [0.69, -2.72, 1.46], "O199": [1.01, 0.89, 2.65], "O137": [-1.2, 2.06, 2.12], "O260": [0.05, -3.3, -0.4], "Al164": [-0.95, 3.13, 0.76], "O193": [-0.28, 1.01, -3.24], "Al183": [2.56, 1.46, 1.95], "O61": [-3.31, 1.16, 0.57], "O106": [2.28, 2.3, -1.65], "O115": [2.42, -2.37, 0.56], "Al168": [-3.61, -0.34, -0.32], "Zn44": [-2.01, 0.27, -2.97], "Ga14": [1.11, -2.93, -2.03], "O230": [-1.29, -3.09, 1.75], "O270": [1.24, -2.38, 3.11], "Al145": [-0.41, 1.72, 3.74], "O225": [4.0, -0.86, -1.07], "Al150": [0.78, -1.12, 4.33], "O83": [-3.7, 0.27, -1.93], "O240": [-2.55, 3.73, 0.35], "O215": [0.13, 4.44, 1.22], "Zn47": [-2.04, 3.87, -1.65], "Al146": [4.31, -1.74, 0.53], "O249": [1.45, 0.28, 7.27], "Al187": [3.15, 1.92, 8.12], "O97": [3.69, 3.76, 8.48]}, "top, those over 0.1 Å from the start": {"H272": [0.0, 0.0, 0.0], "H271": [-0.27, 0.66, -0.51], "O262": [0.27, -1.02, 0.82], "Al178": [2.03, -0.96, -0.29], "Ga11": [0.47, 1.56, -1.79], "O122": [2.56, 0.54, 0.47], "O199": [1.0, 0.71, 2.89], "Al183": [2.39, 1.36, 2.05], "O106": [2.17, 2.28, -1.63], "O115": [2.49, -2.46, 0.6], "O270": [1.27, -2.31, 3.03], "O225": [3.88, -0.96, -0.92], "Al150": [0.84, -0.82, 4.04], "Al146": [4.46, -1.87, 0.64], "O249": [1.58, 0.29, 7.37], "Al187": [2.91, 1.56, 8.0], "O97": [3.69, 3.93, 8.48]}, "end, those over 0.1 Å from the start": {"H272": [-1.11, -0.07, -1.0], "H271": [-1.29, 0.64, -0.85], "Al178": [1.7, -0.83, 0.02], "Ga11": [0.64, 1.31, -1.92], "O264": [1.11, -0.71, -1.63], "O122": [2.55, 0.59, 0.53], "O216": [-0.47, 2.48, -0.94], "O199": [1.03, 0.72, 2.93], "O260": [0.08, -3.23, -0.47], "Al164": [-0.87, 3.04, 0.72], "O193": [-0.32, 0.96, -3.41], "Al183": [2.41, 1.4, 2.11], "O106": [2.21, 2.29, -1.73], "Zn44": [-2.09, 0.31, -3.05], "Ga14": [1.01, -2.66, -2.03], "O225": [3.97, -0.84, -0.93], "Al150": [0.84, -0.85, 4.1], "O240": [-2.45, 3.68, 0.27], "O215": [0.21, 4.39, 1.07], "Zn47": [-2.03, 3.56, -1.7], "Al146": [4.39, -1.82, 0.61], "O249": [1.59, 0.29, 7.38], "Al187": [2.93, 1.57, 8.01], "O97": [3.7, 3.92, 8.48]}}, "other_routes_in_r²SCAN": ["Its start relaxed to quite another structure."], "run_times": ["r²SCAN relaxation in our DFT code (270 atoms): 85 s on 16 vCPUs (AMD EPYC).", "r²SCAN single point with a search for lower states in our DFT code, 4 runs (270 to 271 atoms): 137 to 211 s each on 16 vCPUs (AMD EPYC, Intel Xeon).", "sketches of the reaction's routes from a model of springs: 8 s on 2 vCPUs (AMD EPYC).", "searches for saddles and their ends with a learned potential, and not DFT (271 atoms): 71 s on one shared H100.", "r²SCAN single point in our DFT code, 4 runs (271 atoms): 55 to 67 s each on 16 vCPUs (AMD EPYC).", "r²SCAN relaxation of a reaction's end in our DFT code, 6 runs (271 atoms): 121 to 235 s each on 16 vCPUs (AMD EPYC).", "r²SCAN elastic band in our DFT code, 2 runs (271 atoms): 1,303 to 2,150 s each on 16 vCPUs (AMD EPYC, Intel Xeon).", "HSE06 relaxation in our DFT code (270 atoms): 25 s on one H200.", "HSE06 single point with a search for lower states in our DFT code (270 atoms): 588 s on 32 vCPUs (AMD EPYC).", "HSE06 relaxation of a reaction's end in our DFT code, 2 runs (271 atoms): 17 s each on one H200.", "HSE06 elastic band in our DFT code (271 atoms): 121 s on one H200.", "HSE06 single point with a search for lower states in our DFT code, 3 runs (271 atoms): 34 to 48 s each on one H200.", "HISS single point with a search for lower states in our DFT code, 3 runs (271 atoms): 56 to 81 s each on one H200.", "HISS single point with a search for lower states in our DFT code (270 atoms): 559 s on 32 vCPUs (AMD EPYC).", "r²SCAN displacements of hydrogen in our DFT code, 3 runs (271 atoms): 291 to 509 s each on 16 vCPUs (AMD EPYC, Intel Xeon)."]}